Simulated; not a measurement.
{"formula": "Ca5Au2Bi", "space_group": "I4/mcm", "property": "magnetic ground state among collinear orders", "method": {"name": "r²SCAN", "program": "dft", "known_error": "On metals with no moment on V to Ni or in an f shell in our tests, it told rightly whether a magnet has a net moment or is an antiferromagnet in 4 of 7, gave moments to 7 of 18 that have no magnetic order, and made weak magnets' moments several times too large. Its competing phases and elements may have used any of our builds. Put on one zero, their energies agreed within 0.13 meV per atom in nine of ten, but about one magnetic run in fifty ended in another state."}, "notes": ["The values with spin–orbit coupling rest on a further run, with no atom moved and the spins started along c. All the others leave it out.", "The polarisation is averaged over about 0.1 eV."], "caution": "Some of these results are doubtful; see the notes after them.", "values": {"magnetic_order": "ferromagnetic", "kind_of_order_is_decided_in_this_method": true, "net_moment_μB_per_formula_unit": 0.36, "magnetisation_T": 0.018, "spin_polarisation_at_fermi_level_percent": 20, "with_spin_orbit": {"net_spin_moment_μB_per_formula_unit": 0.28}, "without_it_on_the_same_k_points": {"net_spin_moment_μB_per_formula_unit": 0.34}, "list_of_orders": [{"order": "parallel spins", "energy_meV_per_magnetic_atom": -7.0}, {"order": "no moments", "energy_meV_per_magnetic_atom": 0}]}, "structure": {"cell": {"a": 8.026, "c": 14.677}, "sites": [["Ca", "4c", 0, 0, 0], ["Ca", "16l", 0.1687, 0.6687, 0.1369], ["Au", "8h", 0.3726, 0.8726, 0], ["Bi", "4a", 0, 0, 0.25]], "relaxed_in": "r²SCAN", "starting_structure": "a calculated one, made by putting other elements into a structure from the Materials Project or the Crystallography Open Database and relaxing it with the learned potential PET-OMat"}, "ground_state": {"method": "r²SCAN", "program": "dft", "energy_above_hull_meV_per_atom": 19}, "notes_on_the_results": {"notes": ["By their coarse meshes of k-points, the list's energies can be several meV off.", "The moment lies between the atoms. DFT often gives a metal weak moments that the real one lacks, so this one's may not be real.", "This is the lowest state found from seven collinear starts. The list's distances and energies, per magnetic atom, are from rougher runs with fewer k-points, on the structure relaxed from parallel spins. With the full k-points, and relaxed only where that promised a gain, the best other state lies 6.9 meV per magnetic atom higher. Most of the moment lies outside the spheres of the atoms that count as magnetic, so these energies aren't couplings between those atoms' spins. The atoms that count as magnetic here are 4/5 of the Ca."]}}